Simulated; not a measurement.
{"formula": "Pt4GaBi5", "space_group": "C2/m", "property": "plasma frequency and Fermi velocity", "method": {"name": "r²SCAN", "program": "The DFT code and BoltzTraP2 26.3.1", "known_error": "In our tests on 28 metals, its plasma frequencies missed the measured ones by 13% in the median and were mostly too high, most of all in the magnets Fe and FeSn, at 1.7 and 2.6 times the measured."}, "notes": ["BoltzTraP2 interpolated the bands from 1938 irreducible k-points. The sums over the Fermi surface are at 300 K, without spin–orbit coupling. The plasma frequency is Drude's, unscreened. All electrons are taken to have one mean free path λ, which isn't calculated. Correlations that make electrons heavier are left out."], "values": {"plasma_frequency_eV": 4.46, "rms_fermi_velocity_1e5_m_per_s": 6.77, "resistivity_times_mean_free_path_1e-16_ohm_m2": 17.6, "lowest_plasma_frequency_eV": 3.45, "highest_plasma_frequency_eV": 4.9, "resistivity_times_mean_free_path_along_best_axis_1e-16_ohm_m2": 14.2, "resistivity_times_mean_free_path_along_worst_axis_1e-16_ohm_m2": 27.5}, "structure": {"cell": {"a": 19.209, "b": 4.075, "c": 7.076, "beta": 117.52}, "sites": [["Pt", "4i", 0.1453, 0, 0.2768], ["Pt", "4i", 0.4703, 0, 0.7598], ["Ga", "2a", 0, 0, 0], ["Bi", "2c", 0, 0, 0.5], ["Bi", "4i", 0.3109, 0, 0.4159], ["Bi", "4i", 0.3665, 0, 1.0162]], "relaxed_in": "r²SCAN", "starting_structure": "a calculated one from the Alexandria database"}, "ground_state": {"method": "r²SCAN", "program": "dft", "energy_above_hull_meV_per_atom": 119, "magnetic_order": "none"}, "notes_on_the_results": {"notes": ["The plasma frequency is 4.90 eV along b, 4.88 at 7° from c and 3.45 at 7° from the normal to the bc plane, with a root mean square of 4.46. On their own k-mesh, these sums have 0.41 states per eV and atom at the Fermi level.", "The resistivity times λ is 14.2 × 10⁻¹⁶ Ω m² at 5° from c, 15.5 along b and 27.5 at 5° from the normal to the bc plane, with a harmonic mean of 17.6."]}, "run_times": {"this_property": ["r²SCAN single point with band energies, 8 runs (10 atoms, 200 k-points): from 9 s (bands at 95 k-points) to 39 s (bands at 320 k-points) on 16 vCPUs, summing to 3.2 min.", "BoltzTraP2, band interpolation and Boltzmann transport, 4 runs (10 atoms, 7 bands): from 5 s (95 irreducible k-points) to 18 s (1,938 irreducible k-points) on 4 vCPUs (Intel Xeon), summing to 35 s.", "Together these used 54 vCPU-minutes."]}}